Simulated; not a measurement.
{"formula": "La6Ru2Rh", "space_group": "C2/m", "property": "magnetic moments under pressure", "method": {"name": "r²SCAN, from cells of slightly less and more volume with the shape and atoms relaxed, at 0 K", "program": "dft", "known_error": "In our tests of r²SCAN on three strongly magnetic metals, the net moment's fall with pressure was within 12% of the measured one in two of them, but three times too small in YFe₂, and in 29 crystals whose d ln m/d ln V was 1 or more, another meta-GGA found no magnetic order in half, and typically differed by a factor of two in the rest."}, "caution": "The crystal's structure or ground state is in some doubt; see the notes after the results.", "values": {"log_moment_slope_with_log_volume": 6.04, "hydrostatic_bulk_modulus_GPa": 18.1}, "structure": {"cell": {"a": 12.2, "b": 4.266, "c": 11.468, "beta": 109.49}, "sites": [["La", "4i", 0.006, 0, 0.2535], ["La", "4i", 0.3297, 0, 0.4166], ["La", "4i", 0.334, 0, 0.9111], ["Ru", "4i", 0.3312, 0, 0.6716], ["Rh", "2a", 0, 0, 0]], "relaxed_in": "r²SCAN", "starting_structure": "a calculated one from the Alexandria database"}, "ground_state": {"method": "r²SCAN", "program": "dft", "energy_above_hull_meV_per_atom": 32, "magnetic_order": "ferromagnetic", "kind_of_order_is_decided_in_this_method": false}, "notes_on_the_results": {"notes": ["With 2% less and more volume (steps of 0.02 in ln V), and the shape and atoms relaxed, in the same magnetic order, the pressure changes by +0.39 and −0.33 GPa, which is a bulk modulus of 18.1 GPa. Each 1% of volume changes a by 1.11%, b by −0.08% and c by 0.24%, and the angles too.", "The integral of the spin density's size, which is 0.10 μB per atom, changes by −14.03% when squeezed and by +10.14% when stretched, so d ln m/d ln V is 6.04. The net moment changes by −0.092 and +0.110 μB per formula unit.", "The remaining notes are on the crystal's structure and ground state.", "The magnetic order is undecided, since the lowest states are too close to rank with confidence. DFT often gives a metal weak moments that the real one lacks, so this one's may not be real."]}, "run_times": {"this_property": ["r²SCAN relaxation in a fixed cell, 9 runs (9 atoms, 384 k-points, spin-polarised): from 2.3 min (3 steps) to 3.5 min (5 steps) on 16 vCPUs (AMD EPYC), summing to 26 min."]}}